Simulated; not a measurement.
{"material": "amorphous SiO₂/largely crystalline HfO₂ with an oxide layer of 50% Ba and 50% In, at 3.6×10¹⁴ cations/cm²", "family": "thinner and thicker dipole layers between amorphous silica and largely crystalline hafnia", "design": {"dopant": "Ba", "codopant": "In", "share": 50, "cations": 4}, "added_cations_1e14_per_cm2": {"Ba": 1.81, "In": 1.81}, "method": "Learned potentials made this structure. NEP89 quenched the two films, and PET-MAD relaxed them, and then, with every mass set to 25 u, melted the middle of the stack at 5000 K, held it at 3200 K for 4.5 ps, cooled it to 1400 K in 9 ps and then to 100 K, and relaxed it. r²SCAN at 500 eV (PAW, Γ point, dipole correction) then relaxed it for up to 12 steps, towards 0.12 eV/Å. Atoms tagged 0 stayed where the potentials put them, and those tagged 2 moved as one body. The undoped stacks' and crystalline oxides' values were calculated beforehand in the DFT code, with the same PAW files. A threshold shift is the vacuum step of a blank, which is the same stack with a layer of HfO₂, less this stack's. The blank's layer has as many cations as this one. What HSE06 adds to the blank is taken from a blank with eight. No cell was tested for whether bonds still join the silica to the hafnia.", "check_against_measurements": "At this dose the method failed its check. With La, Al and Y, mean shifts from the blank were 0.165 V off, where predicting no shift gives 0.166, though the three came out in the measured order. From the stack with no layer, which wasn't the check's zero, they were 0.05 V off. The measured values were interpolated or scaled from other doses, and the other elements and quantities are unchecked at this one. No measured shift was compared for Ba. No measured shift was compared for In.", "limits": "There is no silicon channel, gate metal or fixed charge, and the layer was put at the interface by hand. The potentials have no explicit long-range electrostatics. PET-MAD's energies favour large dipoles more than r²SCAN's do, so it probably exaggerates differences between layers. The slab's free faces can set its gap. The melt's height is fixed by an assumed volume for each oxide, which the added thickness mostly repeats.", "note": "This is one small glass. Its step scatters from glass to glass by 0.6 to 1.2 V, depending on the layer, so only the mean of many is a prediction. A state's shares are as the DFT code divides it among the atoms, and another division would give other shares.", "zero_of_the_shifts": "The blank only adds HfO₂ to HfO₂, which should shift nothing, yet its vacuum step lies 0.21 ± 0.05 V from that of the stack with no layer, for an unknown cause. So the zero of these shifts is unsure by about that much, and those from the blank were mostly more negative than the measured ones.", "threshold_shift_of_all_cells_V": {"mean": -0.468, "standard_error": 0.082, "cells": 128, "mean_from_the_stack_with_no_layer": -0.255}, "r2SCAN": {"vacuum_step_hafnia_less_silica_eV": -2.313, "slab_gap_eV": 2.5, "highest_filled_state_shares": {"Si": 0.04, "O": 0.94, "Hf": 0.0, "Ba": 0.02, "In": 0.0}, "lowest_empty_state_shares": {"Si": 0.01, "O": 0.48, "Hf": 0.28, "Ba": 0.0, "In": 0.23}, "threshold_shift_V": 0.754, "largest_force_left_eV_per_angstrom": 0.103, "dopants": {"Ba": {"effective_coordination_number": 4.38, "oxygen_bond_angstrom": 2.672, "share_of_its_oxygens_on_Si": 1.0, "share_of_its_oxygens_on_Hf": 0.22}, "In": {"effective_coordination_number": 4.77, "oxygen_bond_angstrom": 2.142, "share_of_its_oxygens_on_Si": 0.5, "share_of_its_oxygens_on_Hf": 0.7}}, "Si_O_Si_bridges": 38, "oxygens_on_one_Si": 20, "O_O_bonds": 0}, "structure_from_the_learned_potentials": {"cell_angstrom": [10.5, 10.5, 28.0], "elements": "Si O Si O Si O Si Si O O O Si O Si O O O Si O O O O Si O Si O O O O Si O O O O O O Si Si Si Si Si O O O O O Si O O O O O O O O O Si O O O Si Si O O O Si O Si O O Si Si O O Hf Hf O O Hf O Hf O O O O Hf Hf O Hf O Hf O O Hf O O O O O Hf O Hf O O O O Hf O O O O Hf O O Hf O O Hf Hf O O Hf O Hf Hf O Hf O O O Hf O O O Hf O O O O O O Hf Hf O O O Ba In Ba O O O In", "tags": "010100001111110111111101100110010010111010000111100000100001010011010010121221122121122112221112211121211111221211112211122212121221221222121222111111111", "positions_angstrom": [[3.743, 9.258, 7.298], [6.105, 1.741, 14.467], [0.996, 9.025, 6.456], [5.382, 1.678, 11.151], [5.669, 6.847, 7.464], [3.729, 0.395, 7.511], [1.188, 6.043, 6.137], [9.689, 3.949, 5.906], [7.161, 6.112, 11.077], [3.486, 6.462, 13.889], [9.372, 4.369, 12.232], [8.72, 1.359, 9.377], [1.394, 7.685, 10.421], [2.401, 4.876, 16.551], [6.398, 7.084, 8.889], [1.768, 6.21, 17.239], [2.148, 8.805, 12.726], [0.011, 0.651, 16.082], [0.265, 4.553, 9.912], [8.753, 0.26, 10.561], [1.605, 0.534, 15.899], [2.874, 1.884, 13.006], [3.985, 4.706, 6.258], [3.698, 10.425, 14.61], [2.253, 2.834, 11.878], [5.349, 4.508, 5.333], [6.988, 3.467, 7.166], [8.905, 2.752, 10.182], [0.692, 2.584, 11.602], [10.188, 5.199, 8.571], [9.614, 4.097, 7.533], [10.094, 9.035, 12.021], [8.946, 6.193, 8.856], [3.477, 3.138, 6.497], [4.592, 4.265, 14.218], [4.702, 2.614, 8.578], [3.214, 0.711, 15.917], [6.411, 8.734, 13.519], [4.604, 2.79, 10.206], [4.295, 1.884, 7.194], [10.048, 3.608, 11.054], [2.595, 9.152, 6.149], [4.532, 5.652, 7.509], [8.241, 4.316, 5.2], [0.747, 9.041, 8.067], [2.994, 2.671, 10.458], [3.109, 4.845, 13.847], [8.319, 8.299, 10.17], [2.525, 4.414, 12.415], [8.18, 1.117, 6.162], [0.695, 7.567, 5.79], [9.844, 1.242, 8.171], [0.072, 10.287, 5.968], [0.232, 5.026, 5.319], [1.556, 10.048, 10.407], [2.716, 5.594, 5.733], [6.854, 4.629, 6.015], [5.634, 1.477, 6.382], [7.288, 1.22, 8.573], [5.12, 4.237, 10.627], [9.772, 1.103, 6.52], [8.656, 9.347, 11.326], [5.046, 8.304, 6.961], [3.22, 8.6, 8.691], [6.714, 4.744, 15.522], [7.768, 6.814, 9.812], [6.85, 6.189, 6.525], [1.73, 8.848, 9.305], [0.929, 5.877, 7.748], [10.278, 2.436, 5.722], [1.114, 8.918, 11.548], [7.044, 1.832, 7.077], [1.351, 8.27, 15.472], [3.059, 2.989, 20.787], [7.54, 0.732, 15.475], [1.81, 6.481, 22.373], [5.914, 4.736, 22.797], [7.568, 2.436, 16.636], [2.822, 10.136, 18.801], [0.664, 4.732, 22.8], [1.811, 2.984, 22.373], [4.34, 1.103, 19.255], [8.308, 2.983, 20.788], [7.07, 4.995, 18.792], [4.353, 7.902, 15.954], [9.722, 8.232, 21.269], [7.06, 2.984, 22.374], [9.333, 6.736, 17.032], [0.329, 2.722, 18.456], [0.666, 8.232, 22.794], [4.473, 8.236, 21.269], [5.588, 9.985, 20.984], [4.026, 5.055, 16.625], [0.417, 7.884, 17.172], [6.611, 9.451, 15.002], [0.666, 1.234, 22.796], [8.308, 6.487, 20.787], [7.112, 10.423, 17.305], [9.432, 0.538, 14.892], [2.992, 8.432, 14.46], [3.107, 4.737, 22.746], [7.962, 6.716, 18.439], [0.336, 6.48, 20.984], [3.727, 2.188, 16.333], [6.474, 7.028, 16.932], [9.585, 8.225, 19.113], [5.663, 8.836, 17.282], [7.066, 8.507, 18.83], [0.338, 2.984, 20.983], [3.057, 9.983, 20.786], [4.407, 8.388, 18.962], [9.723, 4.732, 21.27], [9.57, 4.198, 18.942], [10.293, 2.116, 16.725], [5.637, 3.185, 15.89], [4.997, 9.178, 12.837], [8.358, 1.237, 22.745], [1.809, 9.982, 22.371], [8.561, 9.919, 18.683], [1.825, 1.37, 18.773], [10.064, 9.92, 17.141], [9.723, 1.234, 21.27], [5.915, 1.234, 22.799], [7.059, 6.485, 22.372], [3.702, 2.889, 18.562], [3.108, 8.234, 22.744], [5.408, 6.201, 15.285], [3.107, 1.236, 22.739], [1.957, 3.746, 17.659], [8.354, 4.735, 22.742], [4.473, 4.735, 21.27], [4.049, 4.771, 19.237], [8.358, 8.234, 22.746], [8.307, 9.986, 20.788], [7.592, 3.2, 18.624], [5.587, 2.984, 20.985], [3.058, 6.484, 20.787], [5.916, 8.237, 22.796], [1.789, 8.448, 18.565], [0.334, 9.983, 20.984], [3.868, 10.222, 17.076], [4.475, 1.234, 21.268], [7.061, 9.984, 22.374], [5.587, 6.486, 20.982], [7.6, 9.321, 12.563], [1.992, 4.564, 15.028], [7.029, 3.985, 12.421], [4.59, 0.783, 12.823], [4.501, 6.549, 10.942], [6.316, 7.135, 13.759], [5.617, 2.983, 17.964], [9.3, 1.349, 19.133], [3.252, 6.652, 18.664]]}, "structure_after_r2SCAN": {"cell_angstrom": [10.5, 10.5, 28.0], "elements": "Si O Si O Si O Si Si O O O Si O Si O O O Si O O O O Si O Si O O O O Si O O O O O O Si Si Si Si Si O O O O O Si O O O O O O O O O Si O O O Si Si O O O Si O Si O O Si Si O O Hf Hf O O Hf O Hf O O O O Hf Hf O Hf O Hf O O Hf O O O O O Hf O Hf O O O O Hf O O O O Hf O O Hf O O Hf Hf O O Hf O Hf Hf O Hf O O O Hf O O O Hf O O O O O O Hf Hf O O O Ba In Ba O O O In", "tags": "010100001111110111111101100110010010111010000111100000100001010011010010121221122121122112221112211121211111221211112211122212121221221222121222111111111", "positions_angstrom": [[3.743, 9.258, 7.298], [6.088, 1.624, 14.375], [0.996, 9.025, 6.456], [5.39, 1.63, 11.12], [5.669, 6.847, 7.464], [3.729, 0.395, 7.511], [1.188, 6.043, 6.137], [9.689, 3.949, 5.906], [7.161, 6.136, 11.079], [3.471, 6.353, 13.854], [9.418, 4.352, 12.229], [8.717, 1.359, 9.374], [1.347, 7.625, 10.361], [2.359, 4.742, 16.49], [6.398, 7.084, 8.889], [1.707, 6.061, 17.185], [2.117, 8.623, 12.692], [-0.022, 0.531, 16.027], [0.278, 4.528, 9.897], [8.759, 0.261, 10.566], [1.571, 0.449, 15.833], [2.856, 1.797, 12.977], [3.985, 4.706, 6.258], [3.666, 10.31, 14.539], [2.233, 2.743, 11.841], [5.349, 4.508, 5.333], [6.988, 3.467, 7.166], [8.886, 2.753, 10.179], [0.674, 2.508, 11.553], [10.188, 5.199, 8.571], [9.614, 4.097, 7.533], [10.069, 8.974, 12.0], [8.946, 6.193, 8.856], [3.477, 3.138, 6.497], [4.564, 4.158, 14.175], [4.702, 2.614, 8.578], [3.18, 0.595, 15.845], [6.381, 8.648, 13.452], [4.603, 2.754, 10.203], [4.295, 1.884, 7.194], [10.06, 3.583, 11.037], [2.595, 9.152, 6.149], [4.532, 5.652, 7.509], [8.241, 4.316, 5.2], [0.747, 9.041, 8.067], [2.997, 2.578, 10.437], [3.084, 4.742, 13.792], [8.307, 8.315, 10.123], [2.498, 4.325, 12.363], [8.18, 1.117, 6.162], [0.695, 7.567, 5.79], [9.844, 1.242, 8.171], [0.072, 10.287, 5.968], [0.232, 5.026, 5.319], [1.568, 9.986, 10.443], [2.716, 5.594, 5.733], [6.854, 4.629, 6.015], [5.634, 1.477, 6.382], [7.288, 1.22, 8.573], [5.095, 4.201, 10.654], [9.772, 1.103, 6.52], [8.646, 9.334, 11.299], [5.046, 8.304, 6.961], [3.22, 8.6, 8.691], [6.682, 4.636, 15.484], [7.768, 6.818, 9.802], [6.85, 6.189, 6.525], [1.727, 8.823, 9.298], [0.929, 5.877, 7.748], [10.278, 2.436, 5.722], [1.082, 8.816, 11.525], [7.044, 1.832, 7.077], [1.342, 8.178, 15.451], [3.001, 2.846, 20.721], [7.517, 0.607, 15.386], [1.752, 6.338, 22.307], [5.855, 4.593, 22.731], [7.539, 2.3, 16.542], [2.77, 9.997, 18.73], [0.606, 4.589, 22.734], [1.753, 2.841, 22.307], [4.29, 0.964, 19.184], [8.25, 2.84, 20.721], [7.058, 4.85, 18.698], [4.313, 7.765, 15.928], [9.664, 8.089, 21.203], [7.002, 2.841, 22.308], [9.304, 6.599, 16.96], [0.306, 2.591, 18.413], [0.608, 8.089, 22.727], [4.415, 8.093, 21.203], [5.529, 9.842, 20.918], [3.983, 4.936, 16.586], [0.38, 7.751, 17.116], [6.547, 9.339, 14.953], [0.608, 1.091, 22.73], [8.249, 6.344, 20.72], [7.096, 10.304, 17.227], [9.41, 0.412, 14.827], [2.966, 8.32, 14.426], [3.048, 4.594, 22.679], [7.925, 6.584, 18.344], [0.278, 6.337, 20.918], [3.716, 2.062, 16.266], [6.453, 6.922, 16.858], [9.542, 8.09, 19.044], [5.641, 8.727, 17.222], [7.03, 8.38, 18.761], [0.28, 2.841, 20.917], [2.999, 9.84, 20.719], [4.369, 8.258, 18.908], [9.665, 4.589, 21.204], [9.556, 4.073, 18.907], [10.24, 1.983, 16.694], [5.627, 3.062, 15.807], [4.979, 9.095, 12.751], [8.299, 1.094, 22.679], [1.751, 9.839, 22.304], [8.523, 9.787, 18.613], [1.753, 1.206, 18.734], [10.048, 9.795, 17.083], [9.665, 1.092, 21.203], [5.857, 1.091, 22.732], [7.001, 6.342, 22.306], [3.692, 2.757, 18.475], [3.05, 8.091, 22.678], [5.379, 6.095, 15.223], [3.049, 1.093, 22.672], [1.93, 3.592, 17.586], [8.296, 4.592, 22.676], [4.415, 4.592, 21.204], [4.015, 4.629, 19.173], [8.3, 8.092, 22.679], [8.249, 9.843, 20.722], [7.578, 3.058, 18.531], [5.529, 2.842, 20.919], [3.0, 6.342, 20.72], [5.858, 8.094, 22.73], [1.75, 8.299, 18.514], [0.276, 9.84, 20.917], [3.815, 10.098, 17.006], [4.417, 1.091, 21.202], [7.003, 9.841, 22.308], [5.528, 6.343, 20.916], [7.581, 9.28, 12.538], [1.965, 4.446, 14.964], [7.069, 3.973, 12.383], [4.587, 0.716, 12.77], [4.46, 6.522, 10.9], [6.283, 7.052, 13.713], [5.604, 2.842, 17.897], [9.238, 1.22, 19.071], [3.238, 6.512, 18.575]]}, "run_times": ["melt and quench of 2 cells with the learned potential PET-MAD, 64 runs (153 atoms): 2,117 to 4,718 s each on 4 vCPUs (AMD EPYC, Intel Xeon).", "r²SCAN relaxation, 128 runs (153 atoms): 93 to 873 s each on 16 vCPUs (AMD EPYC, Intel Xeon).", "HSE06 single point, 4 runs (153 atoms): 339 to 853 s each on 16 vCPUs (AMD EPYC, Intel Xeon)."]}